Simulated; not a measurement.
{"material": "amorphous Si₆₁B₃₉ oxide", "family": "silicate glasses and oxynitrides", "design": {"base": "B", "second": "Si", "second_percent": 61, "third": null, "third_percent": 0, "fourth": null, "fourth_percent": 0, "nitrogen": 0}, "nominal_atomic_percent": {"B": 13.9, "O": 64.35, "Si": 21.75}, "method": "One cell of this glass, which learned potentials quenched from the melt and DFT then relaxed. One cell's values scatter about the glass's. Springs kept the hot anions from pairing. So fast a quench leaves more disorder than a real glass has, and the composition may really crystallise or unmix. VASP then calculated the cells in r²SCAN+rVV10 at one k-point, without spin. A cell counts as relaxed if no force is over 0.15 eV/Å. A learned potential proposes how the ions follow a strain or a field, and directions in which it slides are pinned. That can leave one cell's modulus a fifth too high. The moduli are Voigt's averages, an upper bound. Neighbours are counted within 1.32 times the cation's usual distance to its three nearest anions, and their means are over the cations. The mean bond length averages each kind of bond's median. The formation energy is from the elements' crystals and molecules, whose runs had their own cutoff and k-meshes, with no correction. The electrons' responses are plain r²SCAN's. The spectrum is of independent electrons on a finer mesh, with the empty bands raised by HSE06's shift. Tauc's line is fitted where α is 30,000 to 200,000 per cm, and no gap is given where it ends well below the cells' lowest transitions. The index is at 633 nm, from ε∞ in a finite field, with that spectrum's dispersion.", "check_against_measurements": {"summary": "Against measurements on dense films and bulk glasses of oxides and oxynitrides, this method's mean error, and its root-mean-square error in a change, were: density 1% low and 5% (45 cases); Young's modulus 18% low and 21% (29 cases); index 1% high and 3% (34 cases); dielectric constant κ 3% low and 37% (76 cases); Tauc gap 13% low and 23% (31 cases, and 1 with no value). Over amorphous materials of all sorts, they were 1% high and 2% for 50 bond lengths, and 1% high and 13% for 53 coordination numbers. No formation energy or thermal conductivity was compared.", "properties": {"density": {"bar": "met", "least_change_taken_as_resolved": "12%"}, "Young's modulus": {"bar": "missed, with an error in a change of 21% (23% among films), against a bar of 11% and 64% for predicting no change", "least_change_taken_as_resolved": "26%"}, "refractive index": {"bar": "missed, with an error in a change of 4.1% among films, against a bar of 3.5% and 19% for predicting no change", "least_change_taken_as_resolved": "7%"}, "dielectric constant κ": {"bar": "missed, with an error in a change of 37% (45% among films), against a bar of 15% and 90% for predicting no change", "least_change_taken_as_resolved": "57%"}, "Tauc gap": {"bar": "missed, with an error in a change of 23%, against a bar of 9% and 39% for predicting no change", "least_change_taken_as_resolved": "26%"}, "mean bond length": {"bar": "missed, with an error in a change of 2.7% among films, against a bar of 2% and 22% for predicting no change", "least_change_taken_as_resolved": "4%"}, "mean coordination number": {"bar": "missed, with an error in a change of 13% (15% among films), against a bar of 10% and 69% for predicting no change", "least_change_taken_as_resolved": "17%"}}}, "atoms_in_the_cell": {"B": 14, "O": 65, "Si": 22}, "density_g_per_cm3": 2.173, "youngs_modulus_gpa": 50.148, "mean_coordination": 3.611, "mean_bond_length_angstrom": 1.535, "formation_energy_ev_per_atom": -2.825, "static_dielectric_constant": 3.779, "refractive_index": 1.479, "tauc_gap_ev": 8.415, "bulk_modulus_gpa": 36.006, "shear_modulus_gpa": 19.777, "electronic_dielectric_constant": 2.166, "hse06_gap_between_levels_at_gamma_ev": 7.484, "failures": [], "structure_from_the_learned_potential": {"cubic_cell_side_angstrom": 11.136, "positions_angstrom": {"B": [[8.327, 8.534, 10.451], [5.708, 4.253, 0.313], [3.862, 10.899, 4.413], [6.613, 7.331, 4.098], [3.118, 2.431, 9.0], [9.837, 4.123, 1.695], [9.377, 0.272, 1.159], [2.507, 1.457, 1.473], [7.094, 2.379, 8.317], [4.775, 9.431, 2.542], [1.114, 7.438, 0.485], [6.258, 5.178, 2.768], [0.236, 8.677, 7.258], [4.116, 2.214, 4.609]], "O": [[3.54, 3.41, 4.255], [6.184, 10.112, 6.256], [9.1, 3.451, 2.615], [1.946, 6.919, 1.441], [3.765, 9.912, 5.357], [7.923, 7.469, 4.464], [9.057, 7.531, 2.048], [3.87, 9.846, 10.7], [3.921, 8.384, 2.396], [6.033, 0.364, 0.374], [3.43, 1.04, 4.685], [1.673, 8.052, 3.753], [8.034, 2.143, 4.485], [5.894, 4.863, 1.501], [0.149, 6.009, 6.011], [0.494, 4.904, 8.258], [1.787, 0.935, 2.493], [4.528, 8.089, 7.034], [2.681, 9.884, 8.681], [5.565, 2.9, 0.164], [6.282, 1.898, 2.484], [0.973, 8.763, 6.117], [6.259, 6.494, 3.089], [10.092, 5.948, 3.736], [1.195, 4.542, 4.129], [5.363, 10.567, 8.646], [7.172, 9.201, 10.748], [9.302, 1.316, 0.264], [6.578, 4.252, 3.72], [6.474, 3.584, 8.183], [3.64, 1.223, 9.374], [9.23, 5.082, 0.934], [1.539, 8.436, 10.789], [10.525, 3.007, 9.721], [10.244, 8.52, 4.243], [3.858, 1.386, 1.477], [2.576, 4.131, 1.913], [0.395, 7.575, 8.068], [10.554, 11.126, 1.798], [9.408, 9.202, 9.936], [8.072, 2.244, 9.261], [10.052, 0.506, 9.034], [3.913, 3.521, 8.867], [10.994, 6.961, 0.356], [8.294, 10.646, 1.472], [4.442, 10.585, 3.216], [7.974, 10.275, 8.088], [3.309, 6.012, 3.504], [10.456, 9.629, 7.519], [6.709, 1.355, 7.497], [5.634, 8.088, 4.675], [3.502, 7.425, 9.36], [0.012, 3.787, 1.579], [0.733, 10.492, 4.103], [1.835, 2.147, 0.487], [1.429, 4.456, 10.589], [10.626, 1.607, 3.83], [2.539, 6.264, 7.193], [10.036, 3.769, 5.12], [5.619, 4.994, 10.315], [6.007, 9.382, 1.959], [5.448, 2.196, 4.923], [4.983, 5.712, 7.927], [1.781, 2.568, 8.735], [8.453, 7.201, 10.717]], "Si": [[6.605, 2.635, 3.887], [9.458, 6.67, 0.726], [9.472, 10.188, 8.652], [5.043, 9.031, 5.848], [6.568, 10.883, 7.621], [1.443, 3.681, 0.862], [2.749, 7.365, 2.781], [5.263, 4.415, 8.838], [0.627, 8.962, 4.559], [3.928, 10.787, 9.323], [2.665, 4.52, 3.485], [5.414, 1.635, 1.154], [6.857, 10.189, 0.855], [9.312, 7.369, 3.634], [9.493, 1.774, 9.857], [9.477, 2.712, 4.021], [0.939, 6.189, 7.404], [3.881, 6.882, 7.87], [2.84, 8.789, 9.926], [0.774, 3.716, 9.287], [10.954, 5.058, 4.775], [0.332, 0.485, 3.035]]}}, "structure_relaxed_by_dft": {"cubic_cell_side_angstrom": 11.14, "positions_angstrom": {"B": [[8.336, 8.541, 10.461], [5.703, 4.261, 0.324], [3.843, 10.894, 4.42], [6.617, 7.352, 4.087], [3.112, 2.428, 9.022], [9.839, 4.117, 1.683], [9.392, 0.274, 1.165], [2.515, 1.472, 1.465], [7.085, 2.374, 8.349], [4.774, 9.43, 2.547], [1.116, 7.431, 0.489], [6.252, 5.175, 2.781], [0.235, 8.686, 7.261], [4.102, 2.206, 4.609]], "O": [[3.527, 3.401, 4.249], [6.18, 10.125, 6.26], [9.108, 3.432, 2.606], [1.946, 6.921, 1.45], [3.761, 9.909, 5.371], [7.933, 7.504, 4.435], [9.067, 7.551, 2.028], [3.87, 9.85, 10.711], [3.938, 8.371, 2.38], [6.042, 0.361, 0.369], [3.416, 1.033, 4.689], [1.701, 8.049, 3.765], [8.033, 2.137, 4.487], [5.872, 4.857, 1.52], [0.15, 6.018, 5.998], [0.514, 4.897, 8.237], [1.785, 0.986, 2.497], [4.552, 8.084, 7.038], [2.682, 9.882, 8.682], [5.57, 2.904, 0.163], [6.279, 1.895, 2.486], [0.972, 8.781, 6.118], [6.256, 6.49, 3.105], [10.088, 5.957, 3.72], [1.191, 4.557, 4.107], [5.361, 10.56, 8.653], [7.178, 9.199, 10.771], [9.318, 1.324, 0.276], [6.58, 4.245, 3.73], [6.453, 3.572, 8.206], [3.642, 1.22, 9.391], [9.226, 5.085, 0.937], [1.541, 8.434, 10.796], [10.521, 3.019, 9.723], [10.274, 8.523, 4.226], [3.864, 1.381, 1.466], [2.578, 4.128, 1.906], [0.396, 7.575, 8.063], [10.574, 11.125, 1.798], [9.415, 9.228, 9.957], [8.059, 2.251, 9.299], [10.042, 0.519, 9.041], [3.898, 3.53, 8.92], [11.003, 6.947, 0.357], [8.304, 10.655, 1.478], [4.409, 10.576, 3.217], [7.971, 10.26, 8.104], [3.324, 6.005, 3.501], [10.46, 9.637, 7.533], [6.72, 1.345, 7.522], [5.638, 8.111, 4.667], [3.492, 7.424, 9.358], [0.012, 3.784, 1.563], [0.77, 10.491, 4.082], [1.847, 2.153, 0.466], [1.43, 4.464, 10.584], [10.621, 1.591, 3.84], [2.542, 6.285, 7.173], [10.045, 3.777, 5.102], [5.613, 5.008, 10.33], [6.021, 9.404, 1.985], [5.439, 2.184, 4.919], [4.972, 5.702, 7.933], [1.774, 2.56, 8.747], [8.469, 7.199, 10.7]], "Si": [[6.602, 2.628, 3.893], [9.462, 6.67, 0.715], [9.475, 10.199, 8.663], [5.047, 9.035, 5.852], [6.57, 10.879, 7.634], [1.445, 3.685, 0.852], [2.765, 7.36, 2.781], [5.252, 4.415, 8.857], [0.65, 8.967, 4.555], [3.927, 10.791, 9.33], [2.668, 4.518, 3.478], [5.42, 1.635, 1.147], [6.866, 10.193, 0.866], [9.324, 7.389, 3.614], [9.49, 1.786, 9.872], [9.477, 2.705, 4.02], [0.942, 6.192, 7.391], [3.885, 6.884, 7.868], [2.841, 8.792, 9.933], [0.772, 3.719, 9.284], [10.956, 5.071, 4.758], [0.344, 0.491, 3.034]]}}, "run_times": ["melt and quench on the learned potential PET-MAD-S 1.6 (with VASP's single points, to correct its pressure), 6 runs (101 atoms): 6,829 to 8,253 s each on 4 vCPUs (AMD EPYC).", "r²SCAN+rVV10 relaxation in VASP, 6 runs (101 atoms): 195 to 372 s each on 16 vCPUs (AMD EPYC, Intel Xeon).", "r²SCAN response to a field in VASP, 4 runs (101 atoms): 624 to 1,955 s each on 16 vCPUs (AMD EPYC, Intel Xeon).", "r²SCAN response to a field in VASP (again, by damped steps, as the Born charges had missed their sum rule), 3 runs (101 atoms): 1,307 to 2,708 s each on 16 vCPUs (AMD EPYC).", "r²SCAN+rVV10 force constants in VASP, 4 runs (101 atoms): 436 to 773 s each on 16 vCPUs (AMD EPYC, Intel Xeon).", "r²SCAN+rVV10 elastic constants in VASP, 6 runs (101 atoms): 691 to 1,193 s each on 16 vCPUs (AMD EPYC).", "HSE06 levels in VASP, 4 runs (101 atoms): 136 to 221 s each on 16 vCPUs (AMD EPYC).", "r²SCAN optical spectrum in VASP, 4 runs (101 atoms): 351 to 750 s each on 16 vCPUs (AMD EPYC, Intel Xeon)."]}